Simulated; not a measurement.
{"formula": "AuSb", "space_group": "Cmcm", "property": "plasma frequency and Fermi velocity", "method": {"name": "r²SCAN+rVV10", "program": "The DFT code and BoltzTraP2 26.3.1", "known_error": "In our tests on 28 metals, its plasma frequencies missed the measured ones by 13% in the median and were mostly too high, most of all in the magnets Fe and FeSn, at 1.7 and 2.6 times the measured."}, "notes": ["BoltzTraP2 interpolated the bands from 891 irreducible k-points. The sums over the Fermi surface are at 300 K, without spin–orbit coupling. The plasma frequency is Drude's, unscreened. All electrons are taken to have one mean free path λ, which isn't calculated. Correlations that make electrons heavier are left out."], "caution": "The crystal's structure or ground state is in some doubt; see the notes after the results.", "structure": {"cell": {"a": 5.491, "b": 7.608, "c": 4.545}, "sites": [["Au", "4c", 0, 0.1062, 0.25], ["Sb", "4c", 0, 0.6948, 0.25]], "relaxed_in": "r²SCAN+rVV10", "starting_structure": "a calculated one from the Alexandria database"}, "values": {"plasma_frequency_eV": 6.72, "rms_fermi_velocity_1e5_m_per_s": 9.96, "resistivity_times_mean_free_path_1e-16_ohm_m2": 11.5, "lowest_plasma_frequency_eV": 4.26, "highest_plasma_frequency_eV": 8.45, "resistivity_times_mean_free_path_along_best_axis_1e-16_ohm_m2": 8.08, "resistivity_times_mean_free_path_along_worst_axis_1e-16_ohm_m2": 24.8}, "ground_state": {"method": "r²SCAN+rVV10", "program": "dft", "energy_above_hull_meV_per_atom": 58, "magnetic_order": "none"}, "notes_on_the_results": {"notes": ["The plasma frequency is 8.45 eV along a, 6.76 along c and 4.26 along b, with a root mean square of 6.72. On their own k-mesh, these sums have 0.41 states per eV and atom at the Fermi level.", "The resistivity times λ is 8.08 × 10⁻¹⁶ Ω m² along a, 10.4 along c and 24.8 along b, with a harmonic mean of 11.5.", "The remaining notes are on the crystal's structure and ground state.", "Another structure of this formula, one from Alexandria in space group Fm-3m, lies 26 meV per atom below the crystal."]}, "run_times": {"this_property": ["r²SCAN+rVV10 single point with band energies, 3 runs (4 atoms, 504 k-points): from 20 s (bands at 138 k-points) to 31 s (bands at 320 k-points) on 4 vCPUs (Intel Xeon), summing to 74 s.", "r²SCAN+rVV10 single point with band energies, 2 runs (4 atoms, 504 k-points): 8 s (bands at 345 k-points) and 13 s (bands at 891 k-points) on 16 vCPUs (Intel Xeon).", "BoltzTraP2, band interpolation and Boltzmann transport, 3 runs (4 atoms, 4 bands): from 8 s (138 irreducible k-points) to 11 s (891 irreducible k-points) on 4 vCPUs, summing to 28 s.", "Together these used 12 vCPU-minutes."]}}